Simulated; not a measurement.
{"formula": "Hg2CdZnS4", "space_group": "I-42m", "property": "Bader charges", "method": {"name": "r²SCAN, with Bader's analysis of the density", "program": "our DFT code", "known_error": "In our tests on over 100 crystals, our DFT code's and VASP's mean charges of an element differed by 0.01 e in the median, and by about 0.3 e at most, in perchlorates, where our DFT code's match a calculation with all the electrons."}, "notes": ["A Bader charge is not an oxidation state: in a salt it's usually smaller, and in an alloy it also counts how the atoms share the space.", "Our own script averages the atoms' charges, and gives any maximum of the density on a bond between two like atoms of a non-metal or metalloid to those atoms.", "The values leave out spin–orbit coupling."], "caution": "The crystal's structure or ground state is in some doubt; see the notes after the results.", "values": {"mean_charges_e": {"Hg": 0.59, "Cd": 0.95, "Zn": 0.97, "S": -0.77}, "mean_basin_volumes_Å3": {"Hg": 25.0, "Cd": 20.6, "Zn": 13.5, "S": 27.1}}, "structure": {"cell": {"a": 5.783, "c": 11.514}, "sites": [["Hg", "4d", 0, 0.5, 0.25], ["Cd", "2a", 0, 0, 0], ["Zn", "2b", 0, 0, 0.5], ["S", "8i", 0.2349, 0.2349, 0.3835]], "relaxed_in": "r²SCAN", "starting_structure": "a calculated one from the Alexandria database"}, "ground_state": {"method": "r²SCAN", "program": "our DFT code", "energy_above_hull_meV_per_atom": 24, "magnetic_order": "none"}, "notes_on_the_results": {"notes": ["The remaining notes are on the crystal's structure and ground state.", "Without spin–orbit coupling, a narrow gap in r²SCAN of a compound of Sb, Te, Hg or Tl can be too wide as well as too narrow."]}, "run_times": {"this_property": ["Our DFT code, r²SCAN single point with Bader charges (8 atoms, 200 k-points): 15 s on 4 vCPUs (AMD EPYC)."]}}